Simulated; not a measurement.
{"formula": "(NH4)2SnF6", "space_group": "P-3m1", "property": "effective masses", "method": {"name": "r²SCAN+rVV10 without spin–orbit coupling or phonons, as the bare bands' conductivity masses, averaged over each edge's carriers at 300 K", "program": "The DFT code and BoltzTraP2 26.3.1"}, "notes": ["A carrier's mass is the harmonic mean over directions.", "The distance to the next band is the least at one k-point, among the states within 0.1 eV of the edge.", "The remaining notes are on the crystal's structure and ground state.", "In a crystal of molecules, the gap in r²SCAN+rVV10 was typically 35 to 45% narrower than by G₀W₀ in our tests."], "caution": "Some of these results are doubtful; see the notes after them.", "values": {"electron_mass_mₑ": 0.64, "electron_masses_by_direction_mₑ": {"in the ab plane": 0.63, "along c": 0.64}, "electron_density_of_states_mass_mₑ": 0.62, "effective_density_of_conduction_states_at_300_K_per_cm3": 1.2e+19, "conduction_bottom_at": "Γ", "distance_to_the_next_conduction_band_eV": 4.15, "hole_mass_mₑ": 13, "hole_masses_by_direction_mₑ": {"in the ab plane": 13, "along c": 12}, "hole_density_of_states_mass_mₑ": 19, "effective_density_of_valence_states_at_300_K_per_cm3": 2e+21, "valence_top_at": "Γ", "distance_to_the_next_valence_band_eV": 0.0}, "structure": {"cell": {"a": 5.974, "c": 4.67}, "sites": [["N", "2d", "1/3", "2/3", 0.3037], ["H", "2d", "1/3", "2/3", 0.0847], ["H", "6i", 0.2409, 0.7591, 0.3816], ["Sn", "1a", 0, 0, 0], ["F", "6i", 0.1579, 0.8421, 0.7634]], "relaxed_in": "r²SCAN+rVV10", "starting_structure": "a calculated one from the Materials Project"}, "ground_state": {"method": "r²SCAN+rVV10", "program": "dft", "energy_above_hull_meV_per_atom": 0, "magnetic_order": "none"}, "notes_on_the_results": {"on_the_method": {"known_error": "We have no test on crystals of molecules or on bands as narrow as its holes', whose masses depend strongly on the functional, and whose real carriers often hop as small polarons."}}, "run_times": {"this_property": ["r²SCAN+rVV10 single point with band energies, 4 runs (17 atoms, 80 k-points): from 4 s (bands at 53 k-points) to 7 s (bands at 320 k-points) on 16 vCPUs (AMD EPYC), summing to 22 s.", "r²SCAN+rVV10 single point with band energies (17 atoms, 80 k-points, bands at 37 k-points): 8 s on 4 vCPUs (AMD EPYC).", "BoltzTraP2, band interpolation and Boltzmann transport (17 atoms, 9 bands, 226 irreducible k-points): 5 s on 4 vCPUs (AMD EPYC).", "Together these used 6.7 vCPU-minutes."]}}